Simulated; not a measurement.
{"material": "V₂AlC on 4H-SiC(0001)", "family": "contacts to silicon carbide", "design": {"semiconductor": "4H-SiC", "face": "(0001)", "contact": "V2AlC"}, "name": "V₂AlC on 4H-SiC(0001)", "semiconductor": "4H-SiC", "semiconductor_face": "(0001)", "contact": "V2AlC", "contact_structure": "MAX phase", "contact_space_group": "P6_3/mmc", "spin": "none, so any magnetic order is left out", "terminating_element": null, "segregated_element": null, "method": "Periodic cells of alternating semiconductor and contact, each with two interfaces and its own orientation of the contact, which takes the strain. The learned potential PET-MAD chose each cell's endings and arrangement. Our DFT code then relaxed all but the semiconductor's middle in r²SCAN (PAW, 480 eV). A barrier joins r²SCAN's Fermi level to the bulk's HSE06 band edges through the electrostatic potential in that middle, with spin–orbit coupling in the valence edge. It is the named face's, and the interface energy is the mean of that face's and the opposite one's. The interface energy is against the bulk semiconductor and the strained contact, whose strain energy is the learned potential's, at the chemical potentials given, which are in the middle of any range that is left free, and against the pure element for any added atoms. That with no reservoir has each cell at the potentials that favour it least, of those that the two crystals allow. A relaxation has settled once its forces are under 0.12 eV/Å and the next step promises under 0.03 eV, or once they are under 0.35 eV/Å and two steps have gained under 0.03 eV.", "check_against_measurements": {"summary": "This method failed its comparison with measurements on such contacts. Against 8 published barriers of cleanly laid or reacted contacts on bare 6H-SiC, it was 0.39 eV off (root mean square), and 0.18 eV too high on average. Seven more, on oxygen-covered 3C-SiC, were 0.71 eV too low. Over all 15, the difference between two contacts was 0.51 eV off, which is worse than the 0.41 eV of predicting none, and had the right sign in only 12 of 23 pairs that differ by 0.2 eV or more. Most compounds, and interface energies, are unchecked. The calculated gaps are 0.11 to 0.14 eV under the measured ones in Hara's thesis (Kyoto University). So these values are this method's, and aren't known to be a real contact's.", "properties": {}}, "notes": ["with one cell, the barrier is that of the arrangement found, and another search could give a different one", "on this polar face the barrier is rough, as the potential's slope in the semiconductor's middle is followed in a straight line to the face", "every interface is clean and at 0 K; the search lets the outer 3 to 4 Å of each crystal mix, which for a reactive metal can take up most or all of the contact, as that may be only 11 Å thick", "the search is short and can miss the lowest arrangement, and the barriers have no image lowering or band bending", "the k-mesh is shifted to leave out the zone's centre, so states at a band's very edge aren't sampled; a negative barrier means that the Fermi level lies in the band, and its size is rough", "VASP supplied the band edges' small steps from the k-mesh to the true extrema, and the spin–orbit shift", "the search could add or remove outer atoms, so the element that meets the contact needn't be the one that usually ends this face"], "electron_barrier_eV": 0.51, "hole_barrier_eV": 2.63, "hse06_band_gap_eV": 3.14, "interface_energy_J_per_m2": 0.42, "interface_energy_with_no_reservoir_J_per_m2": 1.46, "values_are": "means over the cells", "cells_without_a_result": 0, "barrier_standard_error_eV": 0.27, "barrier_standard_error_is": "from the 0.27 eV by which such a contact's cells usually scatter", "chemical_potentials_against_the_elements_eV": {"Si": -0.36, "C": -0.36, "V": -0.53, "Al": -1.06}, "cells": [{"contact_face": "(0001)", "contact_strains_percent": [6.6, 6.6], "area_angstrom2": 24.6, "formula": "C39Al9Si27V24", "electron_barrier_eV": 0.51, "hole_barrier_eV": 2.63, "interface_energy_J_per_m2": 0.42, "rough_electron_barrier_at_the_opposite_face_eV": 0.76, "k_mesh": [6, 6, 1], "largest_force_eV_per_angstrom": 0.043, "relaxation_settled": true, "thickest_mixed_layer_angstrom": 0.0, "contact_atoms": 45, "contact_atoms_over_3.6_angstrom_from_the_semiconductors": 33, "structure_from_the_learned_potential": {"lattice_angstrom": [[0.0, 5.327, 0.0], [-4.614, -2.664, 0.0], [1.536, -0.892, 45.417]], "species": ["V", "V", "V", "C", "C", "C", "V", "V", "V", "C", "C", "C", "Si", "Si", "Si", "C", "C", "C", "Si", "Si", "Si", "C", "C", "C", "Si", "Si", "Si", "C", "C", "C", "Si", "Si", "Si", "C", "C", "C", "Si", "Si", "Si", "C", "C", "C", "Si", "Si", "Si", "C", "C", "C", "Si", "Si", "Si", "C", "C", "C", "Si", "Si", "Si", "C", "C", "C", "Si", "Si", "Si", "V", "V", "V", "C", "C", "C", "V", "V", "V", "Al", "Al", "Al", "V", "V", "V", "C", "C", "C", "V", "V", "V", "Al", "Al", "Al", "V", "V", "V", "C", "C", "C", "V", "V", "V", "Al", "Al", "Al"], "cartesian_positions_angstrom": [[-4.616, 2.66, -14.046], [-1.54, 2.66, -14.046], [-3.078, -0.003, -14.046], [-3.079, 1.773, -13.051], [-1.541, -0.89, -13.051], [-4.617, -0.89, -13.051], [-1.54, 0.886, -12.006], [-3.077, 3.549, -12.006], [-4.615, 0.886, -12.006], [-1.538, 2.661, -10.414], [-4.614, 2.661, -10.414], [-3.076, -0.003, -10.414], [-4.614, -0.891, -9.75], [-3.076, 1.773, -9.75], [-1.538, 4.437, -9.75], [-3.076, 1.773, -7.876], [-4.614, -0.89, -7.876], [-1.539, 4.437, -7.876], [-1.538, 0.886, -7.237], [-3.076, 3.549, -7.237], [-4.614, 0.886, -7.237], [-1.538, 0.887, -5.352], [-3.076, -1.776, -5.352], [-4.613, 0.887, -5.352], [-4.614, -0.889, -4.72], [-1.538, 4.438, -4.72], [-3.076, 1.775, -4.72], [-4.614, -0.888, -2.836], [-1.538, 4.44, -2.836], [-3.076, 1.776, -2.836], [-3.076, 0.0, -2.205], [0.0, 0.0, -2.205], [-1.538, 2.664, -2.205], [-3.076, 0.0, -0.312], [0.0, 0.0, -0.312], [-1.538, 2.664, -0.312], [-4.614, -0.888, 0.312], [-1.538, 4.44, 0.312], [-3.076, 1.776, 0.312], [-4.614, -0.888, 2.199], [-1.538, 4.44, 2.199], [-3.076, 1.776, 2.199], [-1.538, 0.888, 2.83], [-3.076, -1.776, 2.83], [-4.614, 0.888, 2.83], [-1.537, 0.889, 4.734], [-3.076, -1.775, 4.734], [-4.613, 0.89, 4.734], [-4.613, -0.886, 5.344], [-1.538, 4.441, 5.344], [-3.075, 1.777, 5.344], [-1.537, 4.441, 7.25], [-4.612, -0.886, 7.25], [-3.074, 1.778, 7.25], [-1.536, 2.666, 7.862], [-3.075, 0.002, 7.862], [-4.613, 2.666, 7.862], [-1.54, 2.666, 9.776], [-3.078, 0.003, 9.777], [-4.616, 2.666, 9.777], [-1.539, 4.441, 10.371], [-3.077, 1.778, 10.371], [-4.615, -0.886, 10.371], [-1.539, 2.667, 12.233], [-4.615, 2.667, 12.233], [-3.077, 0.004, 12.233], [-1.538, 0.892, 13.296], [-4.614, 0.892, 13.296], [-3.076, 3.556, 13.296], [-4.612, -0.885, 14.305], [-1.536, 4.443, 14.305], [-3.074, 1.779, 14.305], [-1.54, 2.668, 16.469], [-3.078, 0.005, 16.469], [-4.616, 2.668, 16.469], [-3.078, 1.775, 18.618], [-4.616, -0.888, 18.618], [-1.54, 4.439, 18.618], [-3.079, 3.553, 19.652], [-4.617, 0.889, 19.652], [-1.541, 0.889, 19.652], [-1.54, 2.664, 20.684], [-3.078, 0.001, 20.684], [-4.616, 2.664, 20.684], [-3.078, 1.774, 22.837], [-4.616, -0.889, 22.837], [-1.541, 4.438, 22.837], [-1.539, 2.658, 24.986], [-3.077, -0.005, 24.986], [-4.615, 2.658, 24.986], [-3.077, 3.547, 26.02], [-4.615, 0.883, 26.02], [-1.539, 0.883, 26.02], [-3.076, 1.77, 27.051], [-4.614, -0.894, 27.051], [-1.538, 4.434, 27.051], [-1.542, 2.66, 29.203], [-3.08, -0.004, 29.203], [-4.618, 2.66, 29.203]]}, "structure_relaxed_in_r2scan": {"lattice_angstrom": [[0.0, 5.327, 0.0], [-4.614, -2.664, 0.0], [1.536, -0.891, 45.196]], "species": ["V", "V", "V", "C", "C", "C", "V", "V", "V", "C", "C", "C", "Si", "Si", "Si", "C", "C", "C", "Si", "Si", "Si", "C", "C", "C", "Si", "Si", "Si", "C", "C", "C", "Si", "Si", "Si", "C", "C", "C", "Si", "Si", "Si", "C", "C", "C", "Si", "Si", "Si", "C", "C", "C", "Si", "Si", "Si", "C", "C", "C", "Si", "Si", "Si", "C", "C", "C", "Si", "Si", "Si", "V", "V", "V", "C", "C", "C", "V", "V", "V", "Al", "Al", "Al", "V", "V", "V", "C", "C", "C", "V", "V", "V", "Al", "Al", "Al", "V", "V", "V", "C", "C", "C", "V", "V", "V", "Al", "Al", "Al"], "cartesian_positions_angstrom": [[-4.615, 2.666, -14.067], [-1.539, 2.666, -14.067], [-3.077, 0.002, -14.067], [-3.076, 1.778, -13.086], [-1.539, -0.886, -13.086], [-4.614, -0.886, -13.086], [-1.538, 0.89, -12.061], [-3.076, 3.554, -12.061], [-4.614, 0.89, -12.061], [-1.537, 2.665, -10.404], [-4.613, 2.665, -10.404], [-3.075, 0.001, -10.404], [-4.613, -0.887, -9.77], [-3.075, 1.777, -9.77], [-1.537, 4.441, -9.77], [-3.075, 1.776, -7.873], [-4.613, -0.888, -7.873], [-1.537, 4.44, -7.873], [-1.537, 0.888, -7.246], [-3.075, 3.552, -7.246], [-4.613, 0.888, -7.246], [-1.537, 0.888, -5.348], [-3.075, -1.776, -5.348], [-4.613, 0.888, -5.348], [-4.613, -0.888, -4.727], [-1.537, 4.44, -4.727], [-3.075, 1.776, -4.727], [-4.614, -0.888, -2.836], [-1.538, 4.44, -2.836], [-3.076, 1.776, -2.836], [-3.076, 0.0, -2.205], [0.0, 0.0, -2.205], [-1.538, 2.664, -2.205], [-3.076, 0.0, -0.312], [0.0, 0.0, -0.312], [-1.538, 2.664, -0.312], [-4.614, -0.888, 0.312], [-1.538, 4.44, 0.312], [-3.076, 1.776, 0.312], [-4.614, -0.888, 2.199], [-1.538, 4.44, 2.199], [-3.076, 1.776, 2.199], [-1.538, 0.888, 2.83], [-3.076, -1.776, 2.83], [-4.614, 0.888, 2.83], [-1.537, 0.889, 4.728], [-3.075, -1.776, 4.728], [-4.613, 0.888, 4.728], [-4.612, -0.887, 5.354], [-1.537, 4.44, 5.354], [-3.075, 1.776, 5.354], [-1.538, 4.44, 7.247], [-4.613, -0.888, 7.247], [-3.076, 1.776, 7.247], [-1.538, 2.664, 7.879], [-3.076, 0.0, 7.879], [-4.614, 2.664, 7.879], [-1.538, 2.664, 9.767], [-3.076, -0.0, 9.767], [-4.614, 2.664, 9.768], [-1.538, 4.439, 10.408], [-3.076, 1.776, 10.408], [-4.614, -0.888, 10.408], [-1.537, 2.662, 12.301], [-4.612, 2.662, 12.301], [-3.074, -0.002, 12.301], [-1.54, 0.888, 13.373], [-4.616, 0.888, 13.373], [-3.078, 3.552, 13.373], [-4.617, -0.887, 14.379], [-1.542, 4.441, 14.379], [-3.079, 1.777, 14.379], [-1.54, 2.664, 16.482], [-3.078, 0.0, 16.482], [-4.616, 2.664, 16.482], [-3.077, 1.775, 18.588], [-4.615, -0.889, 18.588], [-1.539, 4.439, 18.588], [-3.079, 3.552, 19.617], [-4.617, 0.888, 19.617], [-1.541, 0.888, 19.617], [-1.543, 2.664, 20.644], [-3.08, 0.001, 20.644], [-4.618, 2.664, 20.644], [-3.077, 1.774, 22.749], [-4.615, -0.89, 22.749], [-1.539, 4.438, 22.749], [-1.541, 2.663, 24.85], [-3.079, -0.001, 24.85], [-4.616, 2.663, 24.85], [-3.079, 3.551, 25.878], [-4.616, 0.887, 25.878], [-1.541, 0.887, 25.878], [-3.078, 1.775, 26.908], [-4.616, -0.889, 26.908], [-1.54, 4.438, 26.908], [-1.541, 2.663, 29.001], [-3.079, -0.001, 29.001], [-4.617, 2.663, 29.001]]}}], "notes_on_the_results": {"notes": ["the search could add or remove atoms at the chemical potentials given, as if from a reservoir, and the interface energy includes what that gained; had the two crystals been their only source, with pure elements left over, the same cells would give 1.46 J/m², or less if those elements reacted in turn"]}, "run_times": ["structure search with the learned potential PET-MAD, 3 runs (99 to 261 atoms): 745 to 1,505 s each on 16 vCPUs (AMD EPYC, Intel Xeon).", "r²SCAN relaxation in our DFT code (99 atoms): 274 s on 16 vCPUs (Intel Xeon).", "r²SCAN single point in our DFT code (99 atoms): 231 s on 16 vCPUs (AMD EPYC)."]}